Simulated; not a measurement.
{"property": "core-level binding energies and their shifts (XPS)", "surface": "α-cristobalite SiO₂(101) with 4.9 single silanols per nm²", "species": "What this step leaves on the surface.", "step": "Co-reactant's ligand exchange, on α-cristobalite SiO₂(101) with 4.9 single silanols per nm²: first Si(OEt)₄ binds at O–H and loses OEt as EtOH; and in this step H₂O replaces the grafted group's OEt with OH, releasing EtOH", "equation": "O–Si(OEt)₃* + H₂O → O–Si(OH)(OEt)₂* + EtOH", "notation": "A star marks what is bound to the surface. The atoms before a grafted atom count the surface's hydrogens that its ligands have taken, and it may be bonded to more. OEt is ethoxo.", "molecules": ["Si(OEt)₄, tetraethoxysilane (TEOS)", "H₂O, water", "EtOH, ethanol"], "structure_from": "r²SCAN+rVV10 in our DFT code relaxed it, after a search with a learned potential. In that functional the step's energy is +0.11 eV, where a negative one is downhill. That doesn't show that the step occurs, and the product may have lower forms.", "series": ["Core levels after a step on several surfaces: first Si(OEt)₄ binds at X–H and loses OEt as EtOH; and in this step H₂O replaces the grafted group's OEt with OH, releasing EtOH, changing the surface", "Core levels after a step on α-cristobalite SiO₂(101) with 4.9 single silanols per nm²: first M(OEt)₄ binds at O–H and loses OEt as EtOH; and in this step H₂O replaces the grafted group's OEt with OH, releasing EtOH, changing the central atom M", "Core levels after a step on α-cristobalite SiO₂(101) with 4.9 single silanols per nm²: first SiL₄ binds at O–H and loses L as HL; and in this step H₂O replaces the grafted group's L with OH, releasing HL, changing the ligand L", "Core levels after a step on α-cristobalite SiO₂(101) with 4.9 single silanols per nm²: first a precursor of Si binds at O–H and loses OEt as EtOH; and in this step H₂O replaces the grafted group's OEt with OH, releasing EtOH, changing the rest of the precursor", "Core levels after a step on α-cristobalite SiO₂(101) with 4.9 single silanols per nm²: first Si(OEt)₄ binds at O–H and loses OEt as EtOH; and in this step HY replaces the grafted group's OEt with Y, releasing EtOH, changing the molecule HY", "Core levels after a step on α-cristobalite SiO₂(101) with 4.9 single silanols per nm²: H₂O replaces one OEt of grafted Si(OEt)₄ after another, changing the number of ligands already replaced"], "slab": "The slab was cut from the bulk crystal, with two sheets of tetrahedra. Its lowest layers are held at the bulk's places, and their cut bonds are capped with H. Its top was annealed with the learned potential PET-MAD-S 1.6, and r²SCAN+rVV10 then chose among several forms. Here its cell has 67 O, 33 Si, 26 H and 4 C in all, on 1.63 nm², which makes 0.61 of the added species per nm².", "definition": "A binding energy is the energy that takes one electron out of that atom's core shell, with the other electrons relaxed and the nuclei held, as in the main line of an X-ray photoelectron spectrum (XPS). It counts from the clean face's vacuum level, with the substrate's own lines held where they are on the clean face, as spectra are aligned in practice. A measured spectrum counts from the sample's Fermi level, and so lies several eV lower, so it's the distances between the lines here, the substrate's included, that compare with one. A shift is this line less the other, so that a positive one is a higher binding energy. Its initial-state part is the change in the depth of the shell's Kohn–Sham level without a hole, and its final-state part is the rest, which is negative where the hole is better screened. Satellites, multiplets and vibrations are left out.", "method": "Plane-wave PAW DFT in VASP 6.6.1, in r²SCAN, HSE06 and PBEsol, all on that one structure, with a cutoff of 450 eV, real-space projectors, Gaussian smearing of 0.05 eV, the Γ point, and the Coulomb kernel cut off across the vacuum. The PAW files are O, Si_GW, H and C. Each energy is the difference of two self-consistent total energies, with and without the hole (ΔSCF). The hole is spherical and has no spin, and the rest of the core is frozen. The runs have no spin. The electron leaves the slab. Our own classical correction turns the thin slab, with a hole in every cell, into a thick solid with one hole. It treats the hole as a charge in a layered dielectric (after Komsa and Pasquarello, Phys. Rev. Lett. 110, 095505, 2013), whose permittivity is the slab's own answer to a field in r²SCAN. With a hole the bands' fillings are held, with few or no empty bands, so VASP's warnings of too few bands and of their order are expected. The energy is minimised until a step gains under 3 meV, or for at most 16 steps (twice, if those still gain over 30), in PBEsol from the ground state's orbitals, and then in each other functional from the last one's. That aims at the state which grows out of the ground state, though where the hole pulls an empty level down, electrons can drift into it. Charges are Bader's, from critic2, and count the hole's own. They're only a rough guide to a shift, since a hole makes its atom's basin swell, and the border between two atoms of one element moves easily. So a species' gain of Bader electrons overstates what the hole draws from the slab, most of all where its atom is bonded to the surface. A bond here is a distance within about 0.4 Å of the sum of two covalent radii. For H that is 0.3 Å, so a line's fragment may be named without an H that bridges to the surface.", "scale": "The calculation gives only differences, so each functional is made to match one measured line of each element, which no shift depends on: Si 2p3/2 at 107.1 eV in SiH4 gas (our estimate from the 107.3 eV that Ozaki et al., 2016 give for Si 2p, which we take for the doublet's centre); O 1s at 539.9 eV in H2O gas (as given by Ozaki et al., 2016); C 1s at 290.84 eV in CH4 gas (as given by Wang and Chong, 2025).", "known_errors": "Our lab check was on OH, water and small molecules on oxides, half of them on TiO₂. r²SCAN missed 14 measured shifts between two lines of one element in one sample by 0.30 eV on average, or 11% of their mean size (HSE06 by 0.31 eV and PBEsol by 0.29 eV), and by 1.1 at most, and had the right sign in 14 of the 14 of 0.2 eV or more. It missed 4 distances between lines of unlike elements by 0.34 eV on average, or 0.16% (HSE06 by 0.26 eV and PBEsol by 0.53 eV), and by 0.5 at most. That met our own marks. It had no case like this one, with such a species on this sort of substrate, so these values' errors may be larger. On the molecules by which we chose the PAW files, r²SCAN's shifts differed on average from those of all-electron PySCF, whose whole core relaxes, by 0.18 eV for Si (7%; 6 molecules; 0.11 eV in the final-state part alone), 0.03 eV for O (2%; 8 molecules; 0.05 eV in the final-state part alone) and 0.05 eV for C (1%; 10 molecules; 0.03 eV in the final-state part alone). In tests on a few insulators and semiconductors, a line moved by 0.03 eV on average and 0.16 at most with the holes twice as far apart, at the same coverage (21 holes, in PBEsol); by 0.03 eV on average and 0.10 at most with a thicker slab (9 holes, in PBEsol); by 0.01 eV on average and 0.08 at most with a finer k-mesh (15 holes, in PBEsol); by 0.03 eV on average and 0.13 at most with a cutoff of 600 eV and exact projectors (9 holes, in r²SCAN). Between our thin slabs of one compound, the distance of the substrate's own lines from each other varies by up to about 0.4 eV (0.7 in SrTiO₃). No shift of a surface species from a free molecule was checked against measurements, and such a one also has the error of the face's vacuum level. The lines are for this coverage, and include the field of the species in the other cells. In three PBEsol tests outside metals, a quarter of the coverage moved a line by 0.14 to 0.37 eV, or 14 to 27% of the species' change to the vacuum level. A line also depends on its structure: bonds 0.02 Å shorter moved one molecule's Hf 4f by 0.22 eV.", "substrate": {"about": "Its own lines are of a hole on one atom near the clean slab's middle, which is only 4 Å under its outermost atoms, moved by their initial-state shifts to the mean of that element's atoms there.", "binding_energy_eV": {"Si 2p3/2": {"r²SCAN": 108.64, "HSE06": 108.69, "PBEsol": 108.4}, "O 1s": {"r²SCAN": 537.97, "HSE06": 537.95, "PBEsol": 537.94}}, "electronic_permittivity_in_the_slab's_middle_in_r²SCAN": 2.2, "change_of_the_vacuum_level_from_the_clean_face's_in_r²SCAN_eV": -0.32}, "lines": [{"line": "Si 2p3/2", "atom": "Si1", "which_is": "Si in C4H11O3Si, bonded to 3 O, and to O of the surface", "atoms_like_it_with_itself": 1, "bond_lengths_ang": {"O": [1.61, 1.63, 1.64], "surface O": [1.62]}, "height_over_the_clean_face's_outermost_heavy_atom_ang": 1.1, "binding_energy_eV": {"r²SCAN": 108.44, "HSE06": 108.49, "PBEsol": 108.24}, "shifts": [{"from": "the substrate's own line", "eV": {"r²SCAN": -0.2, "HSE06": -0.2, "PBEsol": -0.16}, "initial-state_part_in_r²SCAN_eV": -0.29, "final-state_part_in_r²SCAN_eV": 0.09}, {"from": "free Si(OEt)4's Si bonded to 4 O", "eV": {"r²SCAN": 0.94, "HSE06": 0.94, "PBEsol": 0.88}, "initial-state_part_in_r²SCAN_eV": 1.4, "final-state_part_in_r²SCAN_eV": -0.46}], "in_r²SCAN": {"bader_charge_without_and_with_the_hole_e": [3.21, 3.45], "species'_gain_of_bader_electrons_with_the_hole": 0.22, "correction_for_the_hole's_images_already_included_eV": 2.17}}, {"line": "O 1s", "atom": "O2", "which_is": "O in C4H11O3Si, bonded to H and Si", "atoms_like_it_with_itself": 1, "bond_lengths_ang": {"H": [0.96], "Si": [1.64]}, "hydrogen_bonds": ["accepted from O, 1.69 Å from the H"], "height_over_the_clean_face's_outermost_heavy_atom_ang": 1.1, "binding_energy_eV": {"r²SCAN": 538.85, "HSE06": 538.83, "PBEsol": 538.82}, "shifts": [{"from": "the substrate's own line", "eV": {"r²SCAN": 0.88, "HSE06": 0.88, "PBEsol": 0.88}, "initial-state_part_in_r²SCAN_eV": 0.4, "final-state_part_in_r²SCAN_eV": 0.48}, {"from": "free H2O's O bonded to 2 H", "eV": {"r²SCAN": -1.05, "HSE06": -1.07, "PBEsol": -1.08}, "initial-state_part_in_r²SCAN_eV": 0.99, "final-state_part_in_r²SCAN_eV": -2.04}], "in_r²SCAN": {"bader_charge_without_and_with_the_hole_e": [-1.49, -0.9], "species'_gain_of_bader_electrons_with_the_hole": 0.12, "correction_for_the_hole's_images_already_included_eV": 2.16}}, {"line": "C 1s", "atom": "C3", "which_is": "C in C4H11O3Si, bonded to 2 H, O and C", "atoms_like_it_with_itself": 2, "bond_lengths_ang": {"H": [1.09, 1.09], "O": [1.44], "C": [1.51]}, "height_over_the_clean_face's_outermost_heavy_atom_ang": 1.9, "binding_energy_eV": {"r²SCAN": 292.18, "HSE06": 292.22, "PBEsol": 292.12}, "shifts": [{"from": "free Si(OEt)4's C bonded to 2 H, O and C", "eV": {"r²SCAN": 0.18, "HSE06": 0.18, "PBEsol": 0.13}, "initial-state_part_in_r²SCAN_eV": 0.69, "final-state_part_in_r²SCAN_eV": -0.51}], "in_r²SCAN": {"bader_charge_without_and_with_the_hole_e": [0.53, -0.54], "species'_gain_of_bader_electrons_with_the_hole": 0.06, "range_of_the_like_atoms'_initial-state_shifts_from_this_one_eV": [0.0, 0.13], "correction_for_the_hole's_images_already_included_eV": 2.24}}, {"line": "O 1s", "atom": "O4", "which_is": "O in C4H11O3Si, bonded to C and Si", "atoms_like_it_with_itself": 1, "bond_lengths_ang": {"C": [1.44], "Si": [1.61]}, "height_over_the_clean_face's_outermost_heavy_atom_ang": 2.1, "binding_energy_eV": {"r²SCAN": 537.93, "HSE06": 537.92, "PBEsol": 537.99}, "shifts": [{"from": "the substrate's own line", "eV": {"r²SCAN": -0.04, "HSE06": -0.03, "PBEsol": 0.05}, "initial-state_part_in_r²SCAN_eV": -0.19, "final-state_part_in_r²SCAN_eV": 0.15}, {"from": "free Si(OEt)4's O bonded to C and Si", "eV": {"r²SCAN": 0.37, "HSE06": 0.38, "PBEsol": 0.33}, "initial-state_part_in_r²SCAN_eV": 0.85, "final-state_part_in_r²SCAN_eV": -0.48}], "in_r²SCAN": {"bader_charge_without_and_with_the_hole_e": [-1.39, -0.77], "species'_gain_of_bader_electrons_with_the_hole": 0.09, "correction_for_the_hole's_images_already_included_eV": 2.23}}, {"line": "O 1s", "atom": "O5", "which_is": "O in C4H11O3Si, bonded to C and Si", "atoms_like_it_with_itself": 1, "bond_lengths_ang": {"C": [1.45], "Si": [1.63]}, "hydrogen_bonds": ["accepted from O, 1.83 Å from the H"], "height_over_the_clean_face's_outermost_heavy_atom_ang": 1.4, "binding_energy_eV": {"r²SCAN": 538.2, "HSE06": 538.18, "PBEsol": 538.29}, "shifts": [{"from": "the substrate's own line", "eV": {"r²SCAN": 0.23, "HSE06": 0.23, "PBEsol": 0.34}, "initial-state_part_in_r²SCAN_eV": 0.2, "final-state_part_in_r²SCAN_eV": 0.03}, {"from": "free Si(OEt)4's O bonded to C and Si", "eV": {"r²SCAN": 0.64, "HSE06": 0.64, "PBEsol": 0.62}, "initial-state_part_in_r²SCAN_eV": 1.23, "final-state_part_in_r²SCAN_eV": -0.59}], "in_r²SCAN": {"bader_charge_without_and_with_the_hole_e": [-1.39, -0.79], "species'_gain_of_bader_electrons_with_the_hole": 0.1, "correction_for_the_hole's_images_already_included_eV": 2.22}}, {"line": "C 1s", "atom": "C6", "which_is": "C in C4H11O3Si, bonded to 3 H and C", "atoms_like_it_with_itself": 2, "bond_lengths_ang": {"H": [1.09, 1.09, 1.09], "C": [1.51]}, "height_over_the_clean_face's_outermost_heavy_atom_ang": 1.3, "binding_energy_eV": {"r²SCAN": 290.22, "HSE06": 290.23, "PBEsol": 290.18}, "shifts": [{"from": "free Si(OEt)4's C bonded to 3 H and C", "eV": {"r²SCAN": -0.21, "HSE06": -0.21, "PBEsol": -0.26}, "initial-state_part_in_r²SCAN_eV": 0.44, "final-state_part_in_r²SCAN_eV": -0.65}], "in_r²SCAN": {"bader_charge_without_and_with_the_hole_e": [0.03, -1.12], "species'_gain_of_bader_electrons_with_the_hole": 0.05, "range_of_the_like_atoms'_initial-state_shifts_from_this_one_eV": [0.0, 0.08], "correction_for_the_hole's_images_already_included_eV": 2.19}}, {"line": "O 1s", "atom": "O7", "which_is": "surface O bonded to Si, and to Si of the species", "atoms_like_it_with_itself": 1, "bond_lengths_ang": {"Si": [1.61], "species Si": [1.62]}, "height_over_the_clean_face's_outermost_heavy_atom_ang": -0.4, "binding_energy_eV": {"r²SCAN": 538.09, "HSE06": 538.06, "PBEsol": 538.07}, "shifts": [{"from": "the substrate's own line", "eV": {"r²SCAN": 0.11, "HSE06": 0.1, "PBEsol": 0.12}, "initial-state_part_in_r²SCAN_eV": 0.1, "final-state_part_in_r²SCAN_eV": 0.01}], "in_r²SCAN": {"bader_charge_without_and_with_the_hole_e": [-1.63, -0.91], "correction_for_the_hole's_images_already_included_eV": 2.06}}], "agreement_of_the_functionals": {"shifts_whose_sign_they_agree_on": 10, "shifts_whose_sign_they_disagree_on": 0, "other_shifts_within_0.1_eV_of_zero_in_one_or_more": 1, "their_mean_span": "0.05 eV, or 11% of the shifts' mean size"}, "clean_face's_top_atoms'_binding_energies_in_r²SCAN_eV": ["O bonded to H and Si, 0.3 Å deep: 538.52", "Si bonded to 4 O, 1.4 Å deep: 108.74", "O bonded to 2 Si, 1.3 Å deep: 538.13", "Si bonded to 4 O, 1.8 Å deep: 108.64", "O bonded to 2 Si, 1.9 Å deep: 538.04", "Si bonded to 4 O, 2.3 Å deep: 108.73", "O bonded to 2 Si, 2.9 Å deep: 537.98", "Si bonded to 4 O, 2.9 Å deep: 108.63"], "structure": {"about": "In Å, with z along the outward normal. The atoms with lines are numbered, and the rest of the species and the slab's nearest atoms follow.", "cell_ang": [[12.857, 0.0, 0.0], [-2.052, 12.692, 0.0], [0.0, 0.0, 22.0]], "atoms": ["Si1 0.00 0.00 0.00", "O2 1.39 -0.87 0.03", "C3 -2.44 -0.92 0.77", "O4 -1.06 -0.63 1.04", "O5 0.43 1.54 0.32", "C6 -2.60 -2.30 0.19", "O7 -0.65 0.08 -1.48", "H -2.17 -3.05 0.85", "H -2.11 -2.37 -0.79", "H -3.66 -2.52 0.04", "H -2.95 -0.84 1.73", "H -2.86 -0.16 0.10", "C 2.00 3.25 0.95", "C 1.35 1.95 1.36", "H 2.55 3.12 0.02", "H 1.25 4.04 0.81", "H 2.70 3.58 1.72", "H 2.10 1.18 1.51", "H 0.78 2.07 2.29", "H 1.43 -1.78 -0.26", "Si -0.61 -0.57 -2.95", "H 2.70 -0.01 -0.62", "H -0.31 2.92 -0.62", "O 3.12 -3.05 -1.35", "O 0.05 0.50 -3.98", "O -2.10 -0.98 -3.39", "O 0.25 -1.94 -2.92", "O 3.40 0.58 -0.94", "O -6.08 -2.83 -1.07", "O -0.83 3.64 -1.03", "H 3.96 -2.77 -0.98", "O -0.87 -4.30 -2.43", "H -5.96 -3.79 -1.06", "O -4.55 -1.09 -2.41", "O 1.98 1.91 -2.80", "O -3.45 -4.41 -2.88", "Si 3.38 1.17 -2.43", "O 4.59 2.25 -2.44", "O -3.39 1.24 -2.98", "Si -5.83 -2.09 -2.48", "Si -2.15 -5.29 -2.50", "Si 0.83 1.92 -3.94", "O 0.86 5.26 -2.40", "O -2.51 -5.98 -1.07"]}, "run_times": ["the ground state of a slab in VASP, in PBEsol and then r²SCAN and then HSE06, with its answer to a field (130 atoms): 1,100 s on 16 vCPUs (Intel Xeon).", "a core hole of a slab in VASP, in PBEsol and then r²SCAN and then HSE06, 7 runs (130 atoms): 643 to 1,098 s each on 16 vCPUs (AMD EPYC)."]}